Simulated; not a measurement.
{"formula": "La8Ni2C", "space_group": "C2/m", "property": "electric field gradients and quadrupole couplings", "method": {"name": "r²SCAN", "program": "our DFT code", "known_error": "These runs use our DFT code's usual PAW data, as the ground state did."}, "notes": ["The gradients are for atoms at rest. Vzz is the tensor's principal value of largest size. A coupling is the size of eQVzz/h, for the isotope's tabulated quadrupole moment Q (Stone, IAEA, INDC(NDS)-0833, 2021). A site's number counts its element's sites in the structure's order.", "The gradients are those of the magnetic state, whose order, uneven filling of the orbitals or slight distortion can give a site a gradient or an asymmetry that the structure's symmetry forbids. Where it makes a site's atoms differ, the largest is given. An NQR line leaves out the hyperfine field of that order, which would split it."], "caution": "Some of these results are doubtful; see the notes after them.", "structure": {"cell": {"a": 19.538, "b": 3.816, "c": 8.951, "beta": 92.44}, "sites": [["La", "4i", 0.1023, 0, 0.5361], ["La", "4i", 0.1342, 0, 0.9636], ["La", "4i", 0.2731, 0, 0.6742], ["La", "4i", 0.4831, 0, 0.8024], ["Ni", "4i", 0.3366, 0, 0.2791], ["C", "2a", 0, 0, 0]], "relaxed_in": "r²SCAN", "starting_structure": "a calculated one from the Alexandria database"}, "values": {"sites": {"La1": {"Vzz_1e21_V_per_m2": 1.41, "asymmetry": 0.13, "Vzz_axis": "at 61° to its shortest bond (to Ni)", "isotope": "139La", "quadrupole_coupling_size_MHz": 7.02, "highest_NQR_line_MHz": 1.5}, "La2": {"Vzz_1e21_V_per_m2": -13.3, "asymmetry": 0.27, "Vzz_axis": "towards a neighbouring C", "isotope": "139La", "quadrupole_coupling_size_MHz": 66.1, "highest_NQR_line_MHz": 14.1}, "La3": {"Vzz_1e21_V_per_m2": 3.68, "asymmetry": 0.48, "Vzz_axis": "at 59° to its shortest bond (to Ni)", "isotope": "139La", "quadrupole_coupling_size_MHz": 18.3, "highest_NQR_line_MHz": 3.83}, "La4": {"Vzz_1e21_V_per_m2": 9.86, "asymmetry": 0.02, "Vzz_axis": "at 88° to its shortest bond (to C)", "isotope": "139La", "quadrupole_coupling_size_MHz": 49.1, "highest_NQR_line_MHz": 10.5}, "Ni": {"Vzz_1e21_V_per_m2": 5.48, "asymmetry": 0.93, "isotope": "61Ni", "quadrupole_coupling_size_MHz": 21.5, "highest_NQR_line_MHz": 12.2}, "C": {"Vzz_1e21_V_per_m2": 0.17, "asymmetry": 0.54}}}, "ground_state": {"method": "r²SCAN", "program": "our DFT code", "energy_above_hull_meV_per_atom": 43, "magnetic_order": "ferromagnetic"}, "notes_on_the_results": {"notes": ["The gradient at Ni is less sure than the known error says. In our repeats of gradients over 0.3 × 10²¹ V/m² that passed our other checks, our DFT code's and VASP's sizes differed by over a quarter at 17 of 48 sites of Ni, against 4% of the sites of most other elements.", "At Ni and C, a coarser mesh of k-points may change the gradient by up to a quarter, or by 0.04 × 10²¹ V/m² where it is small.", "Where the asymmetry is near 1, Vzz's sign and axis say little.", "The remaining notes are on the crystal's structure and ground state.", "DFT often gives a metal weak moments that the real one lacks, so this one's may not be real."]}, "run_times": {"this_property": ["Our DFT code, r²SCAN single point with electric field gradients (11 atoms, 576 k-points, spin-polarised): 10 min on 16 vCPUs (Intel Xeon).", "Our DFT code, r²SCAN single point with electric field gradients on a coarser k-mesh as a check (11 atoms, 270 k-points, spin-polarised): 2.2 min on 16 vCPUs (Intel Xeon).", "Together these used 3.3 vCPU-hours."]}}